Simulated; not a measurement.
{"formula": "NiCoSe4", "space_group": "P2_1/c", "property": "relaxed structure and formation energy", "method": {"name": "r²SCAN", "program": "dft", "known_error": "On magnetic metals in our tests, it missed measured formation enthalpies by 0.08 eV per atom and volumes by 2% on average. Its competing phases and elements may have used any of our builds. Put on one zero, their energies agreed within 0.13 meV per atom in nine of ten, but about one magnetic run in fifty ended in another state."}, "notes": ["A learned potential took the relaxation's first steps, and DFT finished it. No distortion of lower symmetry was looked for, except any that an order of spins or orbitals brings, so the crystal may be unstable against one.", "The hull is built from a list of measured and predicted phases of these elements, in the same method. Most of those were relaxed by a learned potential and then loosely by DFT, which in a few left the potential's cell as it was.", "In our tests the cohesive energies of 22 transition metals missed by 0.4 eV per atom on average, and a compound carries its elements' errors in proportion.", "The states at the Fermi level are averaged over about 0.1 eV.", "A label such as Se1 counts that element's sites, in the structure's order.", "The formation energy is relative to ferromagnetic fcc Ni, ferromagnetic fcc Co (lower in r²SCAN than its usual form) and trigonal Se.", "The relaxed crystal is itself among the listed phases, one from the Materials Project.", "Without a U, r²SCAN can turn an insulating sulfide or selenide with moments into a metal, as r²SCAN did GaV₄S₈ in our tests, though most such metals had no gap in HSE06 either.", "r²SCAN can give a metal moments that are too large, or that the real one lacks, and can choose the wrong order."], "values": {"formation_energy_eV_per_atom": -0.319, "energy_above_hull_meV_per_atom": 12, "cohesive_energy_eV_per_atom": 3.57, "band_gap_eV": 0.0, "states_at_fermi_level_per_eV_per_atom": 0.23, "unenhanced_sommerfeld_coefficient_mJ_per_K2_per_mol_of_atoms": 0.55, "density_g_per_cm3": 6.81, "volume_Å3_per_atom": 17.62, "magnetic_order": "ferrimagnetic", "kind_of_order_is_decided_in_this_method": true, "net_moment_μB_per_formula_unit": 1.0, "dimensions_of_bonding": 3, "is_polar": false, "nearest_neighbours_Å": {"Se–Se": 2.4, "Co–Se": 2.42, "Ni–Se": 2.52}, "neighbours": {"Ni": "6 Se at 2.52 Å [NiSe₆ octahedron, angles 85 to 95°]", "Co": "6 Se (2 at 2.42, 2 at 2.46 and 2 at 2.48 Å) [CoSe₆ octahedron, angles 85 to 95°]", "Se1": "1 Se at 2.40 Å, 1 Co at 2.42 Å and 2 Ni at 2.52 Å", "Se2": "1 Se at 2.41 Å, 2 Co at 2.46 and 2.48 Å and 1 Ni at 2.52 Å"}, "lowest_mixture_of_other_formulas": [{"formula": "Ni3CoSe8", "space_group": "C2/m", "share_of_atoms": 0.667, "formation_energy_eV_per_atom": -0.33, "structure_is_from": "Alexandria"}, {"formula": "CoSe2", "space_group": "Pnnm", "share_of_atoms": 0.333, "formation_energy_eV_per_atom": -0.335, "structure_is_from": "the Materials Project"}], "energy_above_that_mixture_meV_per_atom": 12}, "structure": {"cell": {"a": 5.92, "b": 5.968, "c": 5.984, "beta": 90.38}, "sites": [["Ni", "2a", 0, 0, 0], ["Co", "2d", 0.5, 0, 0.5], ["Se", "4e", 0.1227, 0.1128, 0.3876], ["Se", "4e", 0.3887, 0.6201, 0.3812]], "relaxed_in": "r²SCAN", "before_relaxation": {"source": "a calculated one from the Materials Project", "space_group": "P2_1/c", "cell": {"a": 5.898, "b": 5.882, "c": 5.875, "beta": 90.69}, "sites": [["Ni", "2a", 0, 0, 0], ["Co", "2d", 0.5, 0, 0.5], ["Se", "4e", 0.1283, 0.1199, 0.3803], ["Se", "4e", 0.3815, 0.6274, 0.3718]]}}, "notes_on_the_results": {"notes": ["Through its 6 Se, Ni shares corners with 4 Ni (Ni–Se–Ni 114°) and 8 Co. Through its 6 Se, Co shares corners with 8 Ni and 4 Co (Co–Se–Co 117°).", "Another structure of this formula, one built by analogy with a form of NiCoTe₄, in space group P2/m, lies 4 meV per atom below the crystal, which counts as a tie, and its volume is about 4% larger.", "It has no gap, as the valence and conduction bands overlap, by at least 0.64 eV."]}, "run_times": {"relaxation_and_ground_state": ["The learned potential PET-OMat, first guess at the structure, which DFT may not use (12 atoms): 6 s on 4 vCPUs (AMD EPYC).", "r²SCAN single point, 2 runs (12 atoms): 28 s (48 k-points, spin-polarised) and 31 s (150 k-points, light settings) on 4 vCPUs (Intel Xeon).", "r²SCAN single point, 35 runs (spin-polarised): from 9 s (12 atoms, 144 k-points, light settings) to 2.4 min (12 atoms, 432 k-points) on 16 vCPUs (Intel Xeon), summing to 23 min.", "r²SCAN relaxation, 6 runs (12 atoms, spin-polarised): from 45 s (200 k-points, 7 steps) to 2.9 min (400 k-points, 7 steps) on 16 vCPUs (Intel Xeon), summing to 11 min.", "r²SCAN single point with band energies, 5 runs (12 atoms, 432 k-points, spin-polarised): from 70 s (bands at 101 k-points) to 5.0 min (bands at 541 k-points) on 16 vCPUs (Intel Xeon), summing to 12 min.", "Together these used 12 vCPU-hours."]}}